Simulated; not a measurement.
{"formula": "La2SnP", "space_group": "Cmcm", "property": "Bader charges", "method": {"name": "r²SCAN+rVV10, with Bader's analysis of the density", "program": "our DFT code", "known_error": "In our tests on over 100 crystals, our DFT code's and VASP's mean charges of an element differed by 0.01 e in the median, and by about 0.3 e at most, in perchlorates, where our DFT code's match a calculation with all the electrons."}, "notes": ["Sites are numbered by element in the order of the structure's list, and are given only where an element's atoms differ by 0.05 e or more.", "A Bader charge is not an oxidation state: in a salt it's usually smaller, and in an alloy it also counts how the atoms share the space.", "Our own script averages the atoms' charges, and gives any maximum of the density on a bond between two like atoms of a non-metal or metalloid to those atoms.", "Electrons between the atoms, as in an electride, count as an atom's unless the density has a maximum there.", "The values leave out spin–orbit coupling."], "values": {"mean_charges_e": {"La": 1.5, "Sn": -1.18, "P": -1.82}, "charges_of_unlike_sites_e": {"La1": 1.36, "La2": 1.64}, "mean_basin_volumes_Å3": {"La": 24.7, "Sn": 35.1, "P": 35.1}}, "structure": {"cell": {"a": 4.523, "b": 24.31, "c": 4.348}, "sites": [["La", "4c", 0, 0.0716, 0.25], ["La", "4c", 0, 0.3095, 0.25], ["Sn", "4c", 0, 0.4584, 0.25], ["P", "4c", 0, 0.1898, 0.25]], "relaxed_in": "r²SCAN+rVV10", "starting_structure": "a calculated one from the Alexandria database"}, "ground_state": {"method": "r²SCAN+rVV10", "program": "our DFT code", "energy_above_hull_meV_per_atom": 27, "magnetic_order": "none"}, "run_times": {"this_property": ["Our DFT code, r²SCAN+rVV10 single point with Bader charges (8 atoms, 384 k-points): 13 s on 16 vCPUs (AMD EPYC)."]}}